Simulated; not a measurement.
{"formula": "La2MgAg4Sn3", "space_group": "P-4m2", "property": "optical response and colour of a metal", "method": {"name": "r²SCAN", "program": "dft", "known_error": "In our tests on 21 metals, its reflectance near 633 nm missed the measured one by 4 percentage points in the median, but by 19 to 28 in copper, TiN and AuAl₂, and in an earlier test by 38 in VN."}, "notes": ["The spectrum is that of independent particles, without local fields or spin–orbit coupling. The free electrons' damping isn't calculated, but taken as 0.1 eV. The transitions between bands are smeared by 0.1 eV, and their lifetimes, which would smooth peaks and dips, are left out.", "A reflectance is a flat surface's at normal incidence, and the colour is that of its mirror reflection in daylight. They and ε are means over polarisations. The film is free-standing and has that mean ε, and the sunlight is AM1.5G. The sphere is far smaller than the wavelength, and a value for a range is a mean over photon energy.", "r²SCAN puts the filled d bands of Ag too high, so any transitions from them begin too low, in a true metal by some tenths of an eV. r²SCAN misplaces the f levels of La, so the transitions from or to them are unreliable.", "The lowest plasmon is taken as the first energy at which ε₁ rises through zero with an ε₂ under 2, or under 5 if that zero is sharp. The strongest peak of energy loss can lie far higher. Over 8 eV ε₁ often grazes zero, so the plasmon can be many eV wide, and another zero could have counted. Its energy hasn't been tested against measurement."], "values": {"unscreened_plasma_energy_of_free_electrons_eV": 3.66, "least_unscreened_plasma_energy_over_polarisations_eV": 3.25, "polarisation_of_plasmon_and_onset": "across c", "lowest_plasmon_eV": 11.26, "interband_onset_eV": null, "reflectance_percent": {"450 nm": 48, "550 nm": 50, "633 nm": 51, "650 nm": 50}, "permittivity_at_633_nm": {"ε1": 1.7, "ε2": 18}, "interband_ε2": {"0.5 eV": 53, "0.75 eV": 41, "1 eV": 25, "1.25 eV": 19, "1.5 eV": 18, "2 eV": 18, "3 eV": 13, "5 eV": 7.0}, "colour_CIELAB": {"L*": 76, "a*": -1, "b*": 3, "C*": 3}, "sunlight_absorbed_by_an_opaque_piece_percent": 45, "daylight_through_a_10_nm_film_percent": 27, "width_of_hyperbolic_range_eV": 0.0, "absorption_of_a_small_sphere_in_water_um2_per_um3": {"400 to 700 nm": 17, "700 to 1350 nm": 7.1}, "mean_interband_ε2_from_800_to_2500_nm": 30}, "structure": {"cell": {"a": 4.533, "c": 11.786}, "sites": [["La", "2g", 0, 0.5, 0.2621], ["Mg", "1a", 0, 0, 0], ["Ag", "1c", 0.5, 0.5, 0.5], ["Ag", "1d", 0, 0, 0.5], ["Ag", "2g", 0, 0.5, 0.8641], ["Sn", "1b", 0.5, 0.5, 0], ["Sn", "2g", 0, 0.5, 0.6381]], "relaxed_in": "r²SCAN", "starting_structure": "a calculated one from the Alexandria database"}, "ground_state": {"method": "r²SCAN", "program": "dft", "energy_above_hull_meV_per_atom": 51, "magnetic_order": "none"}, "notes_on_the_results": {"notes": ["The free electrons' plasma energy is 3.66 eV (3.9 across c and 3.2 along c). The plasmon is given for light polarised across c, where the crystal conducts best. That polarisation's ε₁ first rises through zero at 1.31 eV, but with an ε₂ of 18 that is too damped to count as a plasmon. The lowest zero that is sharp, or has little loss, is the plasmon at 11.26 eV.", "For light polarised across c, the ε₂ of the transitions between bands is already over 1 at 0.3 eV, the lowest energy that is looked at, so no onset is given. A clear window, in which it stays under 1 just above the plasmon, is looked for only where the plasmon lies under 5 eV.", "At 633 nm, by axis, ε is 3.2 + 19i across c and −1.4 + 16i along c.", "The absorption of a small sphere of it in water has no strong, clear peak between 0.5 and 5 eV, but rises to 77 μm² per μm³ by 5 eV. The sphere's plasmon needs ε₁ near −3.5 and a small ε₂.", "From 1.32 eV to 2.24 eV, ε₁ is negative for one polarisation and positive for another, and that is the widest of several such stretches. But to count as hyperbolic it has to be larger in size than ε₂ in both, and no such range is 0.05 eV wide. Within that stretch it comes nearest at 1.66 eV, where ε is 4.2 + 15i across c and −5.1 + 18i along c."]}, "run_times": {"this_property": ["r²SCAN single point with independent-particle optics (10 atoms, 256 k-points, 128-point k-mesh for the optics, 169 bands, k·p interpolation between the k-points): 2.5 min on 4 vCPUs (AMD EPYC)."]}}